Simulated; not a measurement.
{"formula": "Nb6MoMn", "space_group": "I4/mmm", "property": "relaxed structure and formation energy", "method": {"name": "r²SCAN", "program": "dft", "known_error": "On magnetic metals in our tests, it missed measured formation enthalpies by 0.08 eV per atom and volumes by 2% on average. Its competing phases and elements may have used any of our builds. Put on one zero, their energies agreed within 0.13 meV per atom in nine of ten, but about one magnetic run in fifty ended in another state."}, "notes": ["A learned potential took the relaxation's first steps, and DFT finished it. No distortion of lower symmetry was looked for, except any that an order of spins or orbitals brings, so the crystal may be unstable against one.", "The hull is built from a list of measured and predicted phases of these elements, in the same method. Most of those were relaxed by a learned potential and then loosely by DFT, which in a few left the potential's cell as it was.", "In our tests the cohesive energies of 22 transition metals missed by 0.4 eV per atom on average, and a compound carries its elements' errors in proportion.", "The states at the Fermi level are averaged over about 0.1 eV.", "A label such as Nb1 counts that element's sites, in the structure's order.", "The formation energy is relative to bcc Nb, bcc Mo and antiferromagnetic δ-Mn (lower in r²SCAN than its usual form).", "Our list of phases has no other structure of this formula, so none was compared.", "r²SCAN can give a metal moments that are too large, or that the real one lacks, and can choose the wrong order."], "caution": "Some of these results are doubtful; see the notes after them.", "structure": {"cell": {"a": 4.591, "c": 12.932}, "sites": [["Nb", "4e", 0, 0, 0.2524], ["Nb", "8g", 0, 0.5, 0.1216], ["Mo", "2a", 0, 0, 0], ["Mn", "2b", 0, 0, 0.5]], "relaxed_in": "r²SCAN", "before_relaxation": {"source": "a calculated one from the Alexandria database", "space_group": "I4/mmm", "cell": {"a": 4.555, "c": 13.127}, "sites": [["Nb", "4e", 0, 0, 0.25], ["Nb", "8g", 0, 0.5, 0.1189], ["Mo", "2a", 0, 0, 0], ["Mn", "2b", 0, 0, 0.5]]}}, "values": {"formation_energy_eV_per_atom": 0.001, "energy_above_hull_meV_per_atom": 45, "cohesive_energy_eV_per_atom": 5.93, "band_gap_eV": 0.0, "states_at_fermi_level_per_eV_per_atom": 0.95, "unenhanced_sommerfeld_coefficient_mJ_per_K2_per_mol_of_atoms": 2.23, "density_g_per_cm3": 8.63, "volume_Å3_per_atom": 17.04, "magnetic_order": "antiferromagnetic", "kind_of_order_is_decided_in_this_method": true, "net_moment_μB_per_formula_unit": 0.0, "dimensions_of_bonding": 3, "is_polar": false, "nearest_neighbours_Å": {"Nb–Mn": 2.78, "Nb–Mo": 2.78, "Nb–Nb": 2.82}, "neighbours": {"Nb1": "12 Nb (4 at 2.82, 4 at 2.85 and 4 at 3.25 Å), 1 Mn at 3.20 Å and 1 Mo at 3.26 Å", "Nb2": "2 Mo at 2.78 Å, 2 Mn at 2.78 Å and 10 Nb at 2.82 to 3.32 Å", "Mo": "10 Nb (8 at 2.78 and 2 at 3.26 Å) and 4 Mn at 3.25 Å", "Mn": "10 Nb (8 at 2.78 and 2 at 3.20 Å) and 4 Mo at 3.25 Å"}, "lowest_mixture_of_other_formulas": [{"formula": "Nb", "share_of_atoms": 0.438}, {"formula": "Nb2Mo", "space_group": "I4/mmm", "share_of_atoms": 0.375, "formation_energy_eV_per_atom": -0.1, "structure_is_from": "Alexandria"}, {"formula": "NbMn2", "space_group": "Ama2", "share_of_atoms": 0.188, "formation_energy_eV_per_atom": -0.037}], "energy_above_that_mixture_meV_per_atom": 45}, "notes_on_the_results": {"notes": ["Against the structure on which the magnetic orders were first compared, the lowest one's relaxation strains the crystal by up to 1.3%."]}, "run_times": {"relaxation_and_ground_state": ["The learned potential PET-OMat, first guess at the structure, which DFT may not use (8 atoms): 11 s on 4 vCPUs (AMD EPYC).", "r²SCAN single point, 19 runs: from 7 s (8 atoms, 243 k-points, light settings) to 52 s (8 atoms, 800 k-points, spin-polarised) on 4 vCPUs, summing to 7.7 min.", "r²SCAN single point, 9 runs (spin-polarised): from 11 s (16 atoms, 128 k-points, light settings) to 1.7 min (32 atoms, 128 k-points, light settings) on 16 vCPUs, summing to 5.6 min.", "r²SCAN relaxation, 4 runs (spin-polarised): from 12 s (8 atoms, 243 k-points, 6 steps) to 44 s (16 atoms, 128 k-points, 7 steps) on 16 vCPUs (AMD EPYC), summing to 1.7 min.", "r²SCAN single point with band energies (16 atoms, 320 k-points, bands at 138 k-points, spin-polarised): 38 s on 16 vCPUs (AMD EPYC).", "Together these used 2.6 vCPU-hours."]}}